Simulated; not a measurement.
{"material": "amorphous LaAlO₃", "defect": "C in place of Al", "method": "These results are calculated by density functional theory, in the hybrid HSE06 unless a key names another functional. The film is modelled by 6 periodic cells, with no surface, which were chosen from 8 for a low energy and a wide gap. First the learned potential PET-MAD-S 1.6 quenched them from the melt at about 60 K/ps, with springs to keep hot anions from pairing. r²SCAN then aged each by keeping whichever of over 100 local disturbances lowered it, and r²SCAN+rVV10 relaxed it to zero stress. Plain r²SCAN then relaxed its atoms once more. Each site is a random Al atom of a cell. The film only relaxes about the defect, and isn't melted or annealed with it, so an impurity that was there during growth may be bonded otherwise. Our plane-wave PAW DFT code relaxed each charge at fixed volume and spin, first in r²SCAN (500 eV) from distorted starts and from the neighbouring charges' structures, and then in HSE06 (450 eV) from the best of those, at the k-point (¼, ¼, ¼), with Γ too for the band edges. Spin–orbit coupling and zero-point motion are left out. Charged cells have Kumagai and Oba's correction, and vertical levels that of Gake et al., both in our own code, with the film's dielectric constants from perturbation theory in r²SCAN, at Γ in one to three of its cells.", "known_error": "In our tests, mostly on vacancies, H and main-group guests in oxides and nitrides, a site's thermodynamic level in HSE06 moved by 0.05 eV in VASP at the same structures (root mean square), by 0.2 in a cell four times as large, and by 0.2 with 60% more starts, which moved a mean of six sites by 0.1. Most hardly moved, and a few by 1 eV or more. Those starts moved HSE06's vertical levels by 0.4 eV, and formation energies in both HSE06 and r²SCAN by 0.2, apart from two sites in Si₃N₄. Where we compared them, HSE06's gaps of such cells lay from about 1.5 eV under measured ones (SiO₂ and AlN) to about 1 over (Nb₂O₅), so whether a level near an edge is in a real film's gap isn't settled.", "check_against_measurements": "In HSE06, eleven vertical levels in amorphous oxides were 0.9 eV from measured absorption, photoemission and detrapping energies (root mean square), which misses our bar of 0.6, though an absorption also has the attraction that these leave out. The error in a change was 1.2 eV, against 2.1 for predicting none. HSE06's thermodynamic levels in two silicate glasses failed against redox potentials in melts: under 80% of pairs were in order, and changes were worse than predicting none. A melt compensates each charge and these cells don't, and the errors follow the defect's charge, by about 1 eV for each unit.", "definitions": "A level is the Fermi level at which two relaxed charges are equal in energy, whatever barrier lies between them. A vertical level keeps the atoms of its first charge, and has no attraction between electron and hole. Each method's edges are its own highest filled and lowest empty levels of the same cell with nothing added. They can be tail states, and they and the film's own traps can lie on the miscoordinated atoms that a fast quench leaves. U is the level at which a charge gains an electron less that at which it loses one. It is given only at sites where every carrier is on or beside the defect, and the spin on the C changes in both steps with no bond between anions made or broken, so its mean needn't be the difference of the mean levels. A carrier counts as spread if under about half of it lies in a sphere of 15 atoms' volume. So small a cell can't hold a shallow, hydrogen-like state. A state with no unpaired electron is spin-restricted. Each method has its own state of each charge, which is the lowest that it found, except that one with a spread carrier has to be 0.7 eV lower to count, and one with a carrier trapped elsewhere 0.5 eV. Charges that weren't tried can be lower, as the film itself can trap further carriers. A bond is any contact within 0.45 Å of the covalent radii's sum that no third atom bridges at over 80°. Formation energies have the Fermi level at the method's own valence edge, and exchange atoms with graphite and fcc Al. They leave out what the glass itself gained, where undoing the defect shows a gain. If the C held all the change, its formal valence would be the charge plus 3. An atom's spin or share is that in its Voronoi cell.", "charges_tried": ["+1", "0", "−1"], "site": "1 of 6", "place_angstrom": [9.84, 9.94, 7.42], "bonds_of_the_Al_that_was_there_in_r2scan": "O at 1.72, O at 1.75, O at 1.75, O at 1.80 Å", "the_host_cells_atoms_by_number_of_bonds_in_r2scan": {"Al": {"4": 18, "5": 3}, "La": {"6": 6, "7": 9, "8": 5, "9": 1}, "O": {"3": 19, "4": 42, "5": 2}}, "structure_before_relaxing_made_from_the_r2scan_host": {"lattice_angstrom": [[11.308, -0.097, 0.206], [-0.097, 11.416, 0.007], [0.204, 0.007, 11.607]], "positions_angstrom": {"Al1": [1.47, 2.74, 6.25], "Al2": [2.61, 8.55, 4.9], "Al3": [5.11, 5.37, 9.05], "Al4": [10.72, 0.56, 5.37], "Al5": [3.9, 3.0, 1.41], "Al6": [2.59, 4.5, 3.79], "Al7": [10.85, 7.65, 5.43], "Al8": [9.4, 4.23, 0.49], "Al9": [3.88, 0.74, 11.05], "Al10": [4.68, 2.21, 4.29], "Al11": [1.26, 10.45, 0.66], "Al12": [3.54, 9.13, 10.35], "Al13": [1.08, 6.88, 10.67], "Al14": [7.06, 7.38, 7.76], "Al15": [10.46, 9.15, 10.4], "Al16": [0.74, 9.8, 3.15], "Al17": [0.61, 4.41, 1.35], "Al18": [4.67, 7.02, 3.39], "Al19": [3.34, 0.16, 5.91], "Al20": [7.64, 9.97, 2.11], "La21": [6.93, 4.98, 2.39], "La22": [7.05, 3.17, 10.75], "La23": [7.0, 4.27, 6.32], "La24": [4.63, 10.68, 2.52], "La25": [1.61, 1.46, 2.86], "La26": [2.09, 5.69, 7.29], "La27": [3.55, 5.96, 0.56], "La28": [10.14, 7.19, 1.77], "La29": [7.06, 10.79, 10.01], "La30": [7.03, 7.64, 11.42], "La31": [4.37, 8.85, 7.37], "La32": [9.77, 5.81, 8.59], "La33": [1.37, 3.31, 9.9], "La34": [1.24, 11.2, 8.58], "La35": [10.24, 0.76, 11.65], "La36": [6.98, 11.3, 6.13], "La37": [7.73, 7.98, 4.71], "La38": [4.73, 2.14, 8.08], "La39": [10.33, 4.53, 4.85], "La40": [9.42, 1.89, 8.11], "La41": [8.16, 1.67, 3.16], "O42": [8.83, -0.09, 1.9], "O43": [5.46, 1.11, 10.31], "O44": [1.05, 4.07, 3.05], "O45": [3.28, 5.95, 3.18], "O46": [8.37, 1.33, 10.23], "O47": [6.22, 4.05, 8.69], "O48": [2.42, 3.74, 0.78], "O49": [3.03, 7.37, 6.08], "O50": [0.83, 0.72, 0.96], "O51": [9.27, 3.98, 6.99], "O52": [4.03, 8.61, 3.82], "O53": [9.3, 4.18, 10.26], "O54": [8.14, 8.28, 2.21], "O55": [8.94, 9.78, 10.97], "O56": [5.25, 9.03, 9.96], "O57": [11.01, 3.25, 0.4], "O58": [10.76, 9.21, 8.68], "O59": [0.01, 11.2, 3.86], "O60": [0.2, 9.25, 1.59], "O61": [5.29, 3.91, 0.98], "O62": [2.28, 4.11, 5.46], "O63": [8.03, 6.43, 6.65], "O64": [5.95, 1.5, 3.35], "O65": [5.06, 2.96, 5.77], "O66": [0.86, 5.82, 9.3], "O67": [6.89, 10.2, 3.76], "O68": [5.47, 5.98, 10.64], "O69": [3.55, 4.52, 8.88], "O70": [0.3, 2.2, 5.05], "O71": [9.04, 0.99, 5.26], "O72": [10.21, 4.85, 2.09], "O73": [9.87, 6.86, 4.19], "O74": [2.8, 9.53, 8.83], "O75": [7.05, 1.78, 7.45], "O76": [2.47, 1.4, 6.81], "O77": [3.68, 3.2, 3.19], "O78": [5.31, 6.98, 1.72], "O79": [2.21, 10.49, 2.44], "O80": [11.23, 1.38, 9.61], "O81": [0.78, 3.56, 7.61], "O82": [0.45, 10.33, 10.75], "O83": [5.43, 6.63, 7.86], "O84": [3.59, 0.8, 4.32], "O85": [8.13, 3.95, 4.2], "O86": [8.21, 5.77, 0.66], "O87": [6.28, 10.05, 0.96], "O88": [6.06, 6.34, 4.24], "O89": [0.99, 5.96, 0.57], "O90": [4.71, 11.34, 6.86], "O91": [3.79, 1.29, 1.13], "O92": [8.23, 3.04, 1.16], "O93": [2.86, 1.42, 9.79], "O94": [11.26, 6.31, 6.47], "O95": [3.17, 10.48, 11.45], "O96": [10.81, 7.54, 10.97], "O97": [0.94, 8.45, 4.29], "O98": [9.76, 8.92, 5.99], "O99": [7.98, 7.35, 9.24], "O100": [2.65, 7.69, 10.85], "O101": [6.69, 8.86, 6.8], "O102": [10.95, -0.05, 6.99], "O103": [2.56, 10.01, 5.87], "O104": [8.41, 10.8, 7.94], "C105": [9.84, 9.94, 7.42]}}, "gap_in_hse06_ev": 5.22, "gap_in_r2scan_ev": 4.06, "levels": [{"charges": "+1/0", "above_valence_edge_in_hse06_ev": 4.88, "below_conduction_edge_in_hse06_ev": 0.34, "above_valence_edge_in_r2scan_ev": 3.95}, {"charges": "0/−1", "above_valence_edge_in_hse06_ev": 3.69, "below_conduction_edge_in_hse06_ev": 1.52, "above_valence_edge_in_r2scan_ev": 2.9}, {"charges": "+1/−1", "above_valence_edge_in_hse06_ev": 4.29, "below_conduction_edge_in_hse06_ev": 0.93, "above_valence_edge_in_r2scan_ev": 3.42}], "vertical_levels": [{"from_charge": "0", "to_charge": "+1", "above_valence_edge_in_hse06_ev": 2.32, "below_conduction_edge_in_hse06_ev": 2.9}, {"from_charge": "−1", "to_charge": "0", "above_valence_edge_in_hse06_ev": 0.49, "below_conduction_edge_in_hse06_ev": 4.73}], "u_by_charge_in_hse06_ev": {"0": -1.19}, "states_in_hse06": [{"charge": "+1", "unpaired_electrons": 0, "lowest_of_the_charges_tried_at_fermi_levels": "below 4.29 eV", "formation_energy_in_r2scan_ev": 3.44, "correction_included_in_hse06_ev": 0.06, "bonds_of_the_added_C": "O at 1.24, O at 1.30, O at 1.31 Å", "unpaired_electrons_tried_in_either_method": [0], "starts": {"HSE06": 1, "r²SCAN": 10}, "largest_force_ev_per_angstrom": 0.01, "relaxed_positions_of_atoms_that_moved_over_0.15_angstrom": {"La23": [6.93, 4.48, 6.23], "La29": [6.96, 10.89, 10.07], "La34": [1.17, 11.34, 8.58], "La35": [10.23, 0.96, 11.76], "La36": [7.03, 11.15, 6.19], "La38": [4.8, 1.97, 8.11], "O47": [6.23, 3.89, 8.59], "O55": [8.75, 9.59, 10.9], "O58": [10.59, 9.1, 8.56], "O59": [-0.02, 11.2, 4.01], "O64": [5.9, 1.46, 3.2], "O65": [5.37, 2.71, 5.78], "O68": [5.56, 5.86, 10.58], "O73": [9.85, 7.07, 4.25], "O75": [7.08, 1.02, 7.99], "O80": [11.23, 1.51, 9.73], "O82": [0.28, 10.39, 10.73], "O83": [5.51, 6.5, 7.78], "O98": [9.96, 8.93, 6.42], "O102": [11.01, 0.43, 7.16], "O104": [8.8, 10.18, 7.83], "C105": [9.76, 9.43, 7.61]}}, {"charge": "0", "unpaired_electrons": 1, "carriers": "on or beside the defect", "formation_energy_in_r2scan_ev": 7.39, "bonds_of_the_added_C": "O at 1.33, O at 1.38, O at 1.39 Å", "atoms_with_most_spin": [{"atom": "C105", "spin": 0.59}, {"atom": "O104", "spin": 0.11, "from_the_added_atom_angstrom": 1.3, "bonds": "C at 1.33, La at 2.47, La at 2.83, La at 3.02 Å"}], "other_minima": [{"uncorrected_energy_over_this_in_hse06_ev": -0.38, "unpaired_electrons": 1, "carriers": "some trapped elsewhere in the film"}], "unpaired_electrons_tried_in_either_method": [1], "starts": {"HSE06": 2, "r²SCAN": 20}, "largest_force_ev_per_angstrom": 0.015, "relaxed_positions_of_atoms_that_moved_over_0.15_angstrom": {"Al1": [1.23, 2.51, 6.29], "La23": [6.95, 4.51, 6.24], "La26": [2.08, 5.54, 7.23], "La29": [7.04, 10.9, 9.89], "La36": [7.09, 11.16, 6.19], "La40": [9.49, 1.98, 8.21], "O47": [6.25, 3.92, 8.6], "O58": [10.65, 9.26, 8.52], "O62": [2.22, 3.95, 5.49], "O64": [5.91, 1.45, 3.2], "O65": [5.35, 2.76, 5.74], "O70": [0.2, 2.34, 4.77], "O73": [9.87, 7.06, 4.23], "O75": [7.08, 1.12, 7.96], "O83": [5.56, 6.53, 7.79], "O98": [9.95, 9.03, 6.31], "O102": [11.27, 0.82, 7.0], "O104": [8.86, 10.46, 7.76], "C105": [9.6, 9.36, 7.62]}}, {"charge": "−1", "unpaired_electrons": 0, "carriers": "on or beside the defect", "lowest_of_the_charges_tried_at_fermi_levels": "above 4.29 eV", "formation_energy_in_r2scan_ev": 10.29, "correction_included_in_hse06_ev": 0.14, "bonds_of_the_added_C": "O at 1.25, O at 1.30, Al at 2.06, La at 3.27 Å", "other_minima": [{"uncorrected_energy_over_this_in_hse06_ev": 0.06, "unpaired_electrons": 0}], "unpaired_electrons_tried_in_either_method": [0, 2], "starts": {"HSE06": 2, "r²SCAN": 26}, "largest_force_ev_per_angstrom": 0.031, "relaxed_positions_of_atoms_that_moved_over_0.15_angstrom": {"Al2": [2.7, 8.47, 4.8], "Al4": [10.68, 0.67, 5.56], "Al7": [10.91, 7.52, 5.15], "Al9": [3.75, 0.78, 11.11], "Al11": [1.1, 10.48, 0.85], "Al12": [3.43, 9.22, 10.32], "Al15": [10.23, 9.24, 10.6], "Al16": [0.34, 9.74, 3.42], "La23": [6.92, 4.53, 6.2], "La29": [6.96, 10.89, 10.22], "La32": [9.77, 5.92, 8.47], "La34": [1.07, 11.34, 8.67], "La35": [10.25, 1.08, 11.82], "La36": [7.16, 11.11, 6.38], "La37": [7.88, 8.1, 4.64], "La38": [4.8, 1.97, 8.11], "La40": [9.47, 2.07, 8.31], "La41": [8.03, 1.5, 3.26], "O43": [5.36, 1.16, 10.45], "O46": [8.36, 1.34, 10.41], "O47": [6.21, 3.9, 8.58], "O51": [9.12, 4.04, 7.01], "O52": [4.15, 8.54, 3.77], "O55": [8.65, 9.47, 11.3], "O56": [5.14, 9.13, 9.91], "O58": [10.08, 8.6, 7.78], "O59": [0.1, 11.35, 4.09], "O60": [-0.04, 9.35, 1.71], "O63": [8.09, 6.56, 6.59], "O64": [5.84, 1.51, 3.13], "O65": [5.35, 2.75, 5.78], "O68": [5.45, 5.83, 10.57], "O73": [9.81, 6.56, 4.11], "O74": [2.67, 9.62, 8.81], "O75": [7.05, 1.11, 8.02], "O79": [2.02, 10.43, 2.54], "O80": [11.23, 1.57, 9.77], "O82": [0.23, 10.45, 10.84], "O83": [5.49, 6.52, 7.77], "O87": [6.13, 10.07, 0.99], "O95": [3.01, 10.52, 11.49], "O97": [1.1, 8.21, 4.14], "O98": [10.11, 9.02, 4.69], "O99": [7.89, 7.19, 9.25], "O102": [10.95, 0.49, 7.25], "O104": [8.7, 10.25, 8.36], "C105": [9.67, 9.43, 8.63]}}]}